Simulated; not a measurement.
{"formula": "CsOH", "space_group": "Cmc2_1", "property": "relaxed structure and ground state", "method": {"name": "r²SCAN0", "program": "dft", "in_general": "The crystal is relaxed with density functional theory in a plane-wave PAW code, using r²SCAN0, a hybrid of r²SCAN with a quarter of exact exchange, with spin. DFT starts from a learned potential's guess (PET-MAD or PET-OMat) where that lies near the starting structure, and from the starting structure too where the guess goes far. A few collinear magnetic orders are tried wherever a moment survives, and the relaxation keeps the starting symmetry unless such an order lowers it. All this is at 0 K, for perfectly ordered crystals, without zero-point energy, spin–orbit coupling, a Hubbard U or long-range dispersion forces. Here r²SCAN relaxes each crystal first and searches its magnetic orders. r²SCAN0 then relaxes it again on a coarser k-mesh, and its energy is corrected to the usual mesh by the change that r²SCAN shows between the two. In HSE06, where we tested it, that leaves an error of about 2 meV per atom in an insulator, and up to 20 in a metal. Where both functionals give a crystal no moments and a gap of over 0.15 eV, and r²SCAN shows that the coarser mesh displaces its structure, that is corrected in the same way.", "caveats": ["At room temperature it is in Cmcm, with each H in one of two places at random. This is an ordered model of it."]}, "structure": {"cell": {"a": 4.306, "b": 11.385, "c": 4.486}, "sites": [["Cs", "4a", 0, 0.1385, 0], ["O", "4a", 0, 0.405, 0.0314], ["H", "4a", 0, 0.4643, 0.879]], "relaxed_in": "r²SCAN0", "starting_structure": "a calculated one from the Materials Project", "before_relaxation": {"space_group": "Cmc2_1", "cell": {"a": 4.322, "b": 11.383, "c": 4.504}, "sites": [["Cs", "4a", 0, 0.1384, 0], ["O", "4a", 0, 0.4083, 0.0287], ["H", "4a", 0, 0.467, 0.8709]]}}, "values": {"volume_Å3_per_atom": 18.33, "density_g_per_cm3": 4.53, "formation_energy_eV_per_atom": -1.399, "band_gap_eV": 6.62, "least_direct_gap_eV": 6.67, "magnetic_order": "none"}, "notes_on_the_results": {"notes": ["Relaxed CsOH: space group Cmc2_1, 6 atoms in the primitive cell, 18.33 Å³ per atom, 4.53 g/cm³", "Neighbours: Cs has 7 O at 3.04 to 3.42 Å. O has 1 H at 0.96 Å and 7 Cs at 3.04 to 3.42 Å. H has 1 O at 0.96 Å, and faces 1 O at 2.16 Å (O–H···O 179°). The shortest Cs–Cs distance is 3.87 Å.", "Formation energy: −1.399 eV per atom, from bcc Cs (space group Im-3m), O₂ molecules and H₂ molecules.", "Magnetism: no moments.", "r²SCAN had relaxed the crystal to 18.55 Å³ per atom.", "Band gap (r²SCAN0): 6.62 eV, indirect, from a point near k = (0.5, 0.5, 0.48) to the zone-boundary point k = (0, 1, 0). The least direct gap is 6.67 eV, at Γ. On this structure r²SCAN's gap is 4.55 eV, from Γ to the zone-boundary point k = (0, 1, 0), and its least direct gap is 4.62 eV. Here k is in the reciprocal axes of the conventional cell."]}, "run_times": {"this_calculation": ["r²SCAN single point, 4 runs (6 atoms): from 6 s (36 k-points) to 12 s (420 k-points) on 4 vCPUs (Intel Xeon), summing to 37 s.", "r²SCAN relaxation (6 atoms, 96 k-points, 5 steps): 10 s on 4 vCPUs (Intel Xeon).", "r²SCAN0 relaxation (6 atoms, 36 k-points, 4 steps): 9 s on 16 vCPUs (Intel Xeon).", "r²SCAN single point with band energies, 4 runs (6 atoms, 96 k-points): from 7 s (bands at 17 k-points) to 13 s (bands at 104 k-points) on 4 vCPUs (Intel Xeon), summing to 36 s.", "r²SCAN0 single point with band energies (6 atoms, 75 k-points, bands at 3 k-points): 9 s on 16 vCPUs (Intel Xeon).", "Together these used 10 vCPU-minutes."]}}